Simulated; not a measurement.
{"formula": "Rb3AsF6", "space_group": "R3", "property": "Bader charges", "method": {"name": "r²SCAN, with Bader's analysis of the density", "program": "our DFT code", "known_error": "In our tests on over 100 crystals, our DFT code's and VASP's mean charges of an element differed by 0.01 e in the median, and by about 0.3 e at most, in perchlorates, where our DFT code's match a calculation with all the electrons."}, "notes": ["Sites are numbered by element in the order of the structure's list, and are given only where an element's atoms differ by 0.05 e or more.", "A Bader charge is not an oxidation state: in a salt it's usually smaller, and in an alloy it also counts how the atoms share the space.", "Our own script averages the atoms' charges, and gives any maximum of the density on a bond between two like atoms of a non-metal or metalloid to those atoms.", "The remaining notes are on the crystal's structure and ground state.", "The gap of a halide in r²SCAN is typically 25 to 35% too narrow, by our tests."], "caution": "The crystal's structure or ground state is in some doubt; see the notes after the results.", "structure": {"cell": {"a": 6.717, "c": 15.075}, "sites": [["Rb", "3a", 0, 0, 0], ["Rb", "3a", 0, 0, 0.2464], ["Rb", "3a", 0, 0, 0.4931], ["As", "3a", 0, 0, 0.7536], ["F", "9b", 0.0476, 0.8086, 0.8311], ["F", "9b", 0.0638, 0.3277, 0.3627]], "relaxed_in": "r²SCAN", "starting_structure": "a calculated one from the Open Quantum Materials Database"}, "values": {"mean_charges_e": {"Rb": 0.91, "As": 2.04, "F": -0.79}, "charges_of_unlike_sites_e": {"F1": -0.76, "F2": -0.83}, "mean_basin_volumes_Å3": {"Rb": 27.0, "As": 12.8, "F": 17.0}}, "ground_state": {"method": "r²SCAN", "program": "our DFT code", "energy_above_hull_meV_per_atom": 61, "magnetic_order": "none"}, "notes_on_the_results": {"notes": ["The remaining notes are on the crystal's structure and ground state.", "Learned potentials relaxed some other structures of this formula and put them higher, and DFT didn't calculate them, so one may still be lower."]}, "run_times": {"this_property": ["Our DFT code, r²SCAN single point with Bader charges (10 atoms, 6×6×6 k-mesh): 24 s on 4 vCPUs (Intel Xeon)."]}}